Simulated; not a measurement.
{"formula": "Cu2Br3Cl", "space_group": "C2/m", "property": "relaxed structure and formation energy", "method": {"name": "r²SCAN+U+rVV10 (U = 3 eV on Cu)", "program": "dft", "known_error": "On oxides, oxysalts and halides of mono- and divalent Cu in our tests, each left out of the fit of its elements' energies, it missed measured formation enthalpies by 0.02 eV per atom on average. Its competing phases and elements may have used any of our builds. Put on one zero, their energies agreed within 0.13 meV per atom in nine of ten, but about one magnetic run in fifty ended in another state."}, "notes": ["The hull is built from a list of measured and predicted phases of these elements, in the same method. Most of those were relaxed by a learned potential and then loosely by DFT, which in a few left the potential's cell as it was.", "The energies of the metals with a U, and of O₂, F₂ and Cl₂, each have a shift that is fitted to measured formation enthalpies.", "A label such as Cu1 counts that element's sites, in the structure's order.", "The formation energy is relative to Cu's fitted energy, solid Br₂ and Cl₂'s fitted energy.", "Our list of phases has no other structure of this formula, so none was compared.", "Its gap is called direct or indirect in the zone of the magnetic cell, which is twice as large as the crystal's primitive cell and folds its bands.", "In our tests on five chlorides and bromides, the gap in r²SCAN with a U was up to 1.5 eV too narrow.", "r²SCAN+U+rVV10 can choose the wrong magnetic order, or give one to a crystal that really has none."], "caution": "Some of these results are doubtful; see the notes after them.", "structure": {"cell": {"a": 18.558, "b": 3.46, "c": 11.947, "beta": 131.59}, "sites": [["Cu", "4i", 0.1216, 0, 0.3673], ["Cu", "4i", 0.3765, 0, 0.124], ["Br", "4i", 0.1828, 0, 0.8115], ["Br", "4i", 0.3216, 0, 0.6981], ["Br", "4i", 0.4325, 0, 0.5617], ["Cl", "4i", 0.0696, 0, 0.9323]], "relaxed_in": "r²SCAN+U+rVV10 (U = 3 eV on Cu)", "before_relaxation": {"source": "a calculated one from the Alexandria database", "space_group": "C2/m", "cell": {"a": 18.787, "b": 3.453, "c": 12.635, "beta": 123.49}, "sites": [["Cu", "4i", 0.1207, 0, 0.3638], ["Cu", "4i", 0.375, 0, 0.1275], ["Br", "4i", 0.1917, 0, 0.8193], ["Br", "4i", 0.3174, 0, 0.6943], ["Br", "4i", 0.437, 0, 0.5715], ["Cl", "4i", 0.066, 0, 0.918]]}}, "values": {"formation_energy_eV_per_atom": -0.519, "energy_above_hull_meV_per_atom": 8, "band_gap_eV": 0.43, "gap_is_direct": false, "least_direct_gap_eV": 1.0, "density_g_per_cm3": 4.66, "volume_Å3_per_atom": 23.91, "magnetic_order": "antiferromagnetic", "kind_of_order_is_decided_in_this_method": true, "net_moment_μB_per_formula_unit": 0.0, "dimensions_of_bonding": 1, "is_polar": false, "nearest_neighbours_Å": {"Cu–Cl": 2.31, "Cu–Br": 2.41}, "neighbours": {"Cu1": "5 Br (2 at 2.41, 2 at 2.42 and 1 at 3.15 Å) and 1 Cl at 2.92 Å", "Cu2": "2 Cl at 2.31 Å and 4 Br (2 at 2.43, 1 at 3.00 and 1 at 3.01 Å) [CuCl₂Br₄ octahedron, uneven bonds, angles 86 to 97°]", "Br1": "3 Cu (2 at 2.43 and 1 at 3.01 Å, the nearest two 91° apart)", "Br2": "3 Cu (2 at 2.41 and 1 at 3.15 Å, the nearest two 92° apart)", "Br3": "3 Cu (2 at 2.42 and 1 at 3.00 Å, the nearest two 91° apart)", "Cl": "3 Cu (2 at 2.31 and 1 at 2.92 Å, the nearest two 97° apart)"}, "shortest_distances_of_other_pairs_Å": {"Cu–Cu": 3.46}, "lowest_mixture_of_other_formulas": [{"formula": "CuBr2", "space_group": "C2/m", "share_of_atoms": 0.75, "formation_energy_eV_per_atom": -0.451, "structure_is_from": "the Materials Project"}, {"formula": "CuCl2", "space_group": "C2/m", "share_of_atoms": 0.25, "formation_energy_eV_per_atom": -0.754, "structure_is_from": "the Materials Project"}], "energy_above_that_mixture_meV_per_atom": 8}, "notes_on_the_results": {"notes": ["DFT reaches this structure both by itself and after a learned potential has taken the relaxation's first steps. No distortion of lower symmetry was looked for, except any that an order of spins or orbitals brings, so the crystal may be unstable against one.", "Through its 5 Br and 1 Cl, Cu1 shares edges with 6 Cu. Through its 4 Br and 2 Cl, Cu2 shares edges with 6 Cu.", "The strongest bonds, judged by their lengths, form chains, and the shortest contact between those is Cu–Br at 3.15 Å.", "Occupations of the d shells' natural orbitals, out of 1 for each spin, with U = 3 eV on Cu: Cu1, majority 1.00 × 3, 0.99 × 2 and minority 1.00 × 3, 0.99, 0.57; Cu2, majority 1.00 × 3, 0.99 × 2 and minority 1.00 × 3, 0.99, 0.52.", "The electrons with a U may settle in several states, and this is the lowest that a search found in this cell."]}, "run_times": {"relaxation_and_ground_state": ["The learned potential PET-MAD, first guess at the structure, which DFT may not use (12 atoms): 22 s on 4 vCPUs (AMD EPYC).", "r²SCAN+U+rVV10 single point, 7 runs: from 11 s (12 atoms, 81 k-points, light settings) to 44 s (24 atoms, 8 k-points, spin-polarised, light settings) on 4 vCPUs, summing to 2.5 min.", "r²SCAN+U+rVV10 single point, 35 runs (spin-polarised): from 9 s (12 atoms, 81 k-points, light settings) to 37 s (24 atoms, 48 k-points, light settings) on 16 vCPUs, summing to 12 min.", "r²SCAN+U+rVV10 search for the lowest filling of the orbitals, 3 runs (spin-polarised, light settings): from 34 s (24 atoms, 6 k-points) to 2.0 min (12 atoms, 12 k-points) on 4 vCPUs, summing to 4.5 min.", "r²SCAN+U+rVV10 relaxation, 8 runs (spin-polarised): from 11 s (12 atoms, 40 k-points, 2 steps) to 55 s (24 atoms, 72 k-points, 5 steps) on 16 vCPUs (Intel Xeon), summing to 3.8 min.", "r²SCAN+U+rVV10 single point with band energies, 2 runs (24 atoms, 72 k-points, spin-polarised): 51 s (bands at 40 k-points) and 1.8 min (bands at 98 k-points) on 16 vCPUs (Intel Xeon).", "Together these used 5.3 vCPU-hours."]}}